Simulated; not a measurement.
{"material": "amorphous La₄₉Al₂₃Zr₁₆Sc₁₂ oxide", "nominal_atomic_percent": {"Al": 8.91, "La": 18.99, "O": 61.24, "Sc": 4.65, "Zr": 6.2}, "how_its_cells_were_made": "The learned potential PET-MAD-S 1.6 cooled 6 melts of about 98 atoms (starting temperature 3700 to 4300 K) at 81 to 95 K/ps, with its pressure corrected to DFT's, to 45% of their starting temperature, and then to 300 K in a few ps. VASP, in r²SCAN+rVV10 without spin, then relaxed each glass's atoms and volume at 0 K. Springs kept the hot anions from pairing. So fast a quench leaves more disorder than a real glass has, and the composition may really crystallise or unmix.", "cell": "Number 6 of 6. One cell's values scatter about the glass's.", "atoms_in_the_cell": {"Al": 9, "La": 19, "O": 62, "Sc": 4, "Zr": 7}, "structure": {"method": "A learned potential's quench, last relaxed in r²SCAN+rVV10 by our DFT code.", "cubic_cell_side_angstrom": 11.275, "positions_angstrom": {"Al": [[3.25, 7.11, 2.84], [3.74, 6.76, 8.52], [9.34, 11.04, 11.12], [2.5, 1.09, 3.58], [9.99, 2.15, 0.96], [9.81, 6.84, 2.55], [5.15, 1.87, 9.31], [8.69, 8.25, 0.15], [10.94, 1.03, 9.21]], "La": [[0.94, 6.19, 0.37], [4.94, 10.29, 2.64], [5.89, 8.05, 5.28], [0.65, 3.9, 3.5], [8.16, 4.23, 4.0], [4.43, 4.1, 3.47], [0.74, 9.87, 1.63], [10.45, 0.93, 5.81], [5.91, 1.14, 5.54], [2.03, 5.98, 6.11], [5.98, 4.98, 6.99], [2.45, 9.86, 5.3], [2.35, 1.88, 0.32], [8.46, 9.93, 3.15], [2.82, 2.74, 7.47], [0.91, 9.4, 8.72], [4.35, 4.68, 10.74], [8.13, 2.44, 8.57], [8.47, 9.93, 7.67]], "O": [[2.59, 5.75, 3.77], [10.12, 8.06, 7.42], [8.57, 3.14, 1.28], [6.26, 5.74, 4.13], [10.4, 2.5, 7.83], [0.25, 7.48, 9.86], [4.51, 2.83, 1.21], [6.42, 0.38, 1.44], [1.19, 1.89, 9.37], [3.07, 5.1, 8.1], [3.08, 6.64, 10.38], [3.69, 2.69, 9.75], [3.51, 8.56, 8.89], [8.15, 5.69, 9.29], [2.07, 9.85, 10.9], [9.55, 9.98, 5.42], [3.96, 0.48, 4.34], [8.43, 5.81, 2.15], [10.87, 5.99, 5.44], [8.88, 8.3, 9.69], [5.97, 3.36, 8.56], [7.2, 7.59, 7.27], [2.36, 7.99, 1.55], [1.21, 0.65, 4.68], [11.17, 5.1, 8.16], [10.05, 8.04, 1.24], [0.55, 9.03, 3.88], [2.58, 2.74, 3.11], [6.44, 4.54, 0.68], [6.7, 10.66, 4.24], [4.58, 3.48, 5.78], [7.37, 7.1, 0.19], [5.15, 9.34, 0.43], [5.05, 9.97, 6.37], [4.63, 0.16, 9.99], [2.48, 0.05, 2.13], [6.51, 1.78, 10.51], [10.26, 5.14, 10.71], [4.85, 1.13, 7.69], [10.06, 3.03, 4.7], [6.31, 9.48, 9.13], [10.68, 11.11, 7.9], [5.34, 6.26, 9.16], [1.21, 3.72, 6.0], [10.02, 2.15, 10.41], [9.25, 7.74, 3.92], [1.27, 8.23, 6.44], [0.28, 2.55, 1.54], [3.85, 8.4, 3.9], [10.95, 10.89, 10.47], [1.71, 4.15, 10.94], [11.18, 5.81, 2.44], [2.52, 10.77, 7.52], [7.98, 0.89, 6.84], [9.67, 0.46, 1.44], [8.27, 0.09, 9.74], [6.5, 2.72, 3.37], [4.46, 6.25, 1.85], [8.17, 9.85, 0.53], [8.23, 4.2, 6.45], [6.61, 8.4, 2.86], [4.26, 6.95, 6.72]], "Sc": [[0.14, 3.72, 9.68], [6.45, 6.62, 2.09], [8.31, 5.06, 0.19], [10.43, 4.19, 6.47]], "Zr": [[10.03, 6.61, 8.88], [6.93, 7.44, 9.23], [6.42, 10.86, 10.79], [10.66, 8.11, 5.38], [3.46, 8.53, 11.05], [6.49, 2.46, 1.28], [4.37, 10.38, 8.16]]}}, "density": {"method": "The volume that VASP's r²SCAN+rVV10 gave after the learned potential's quench.", "known_error": "It was 4% from the measured density (root mean square) in 45 oxide glasses and dense films.", "g_per_cm3": 5.44}, "thermal_conductivity": {"method": "Calculated by the harmonic theory of Allen and Feldman, in r²SCAN+rVV10 without spin, by our plane-wave PAW DFT code. That relaxed the cell's atoms again at its volume, to 0.003 eV/Å, and found its force constants by perturbation theory, at 500 eV and Γ. They were interpolated to 4×4×4 wavevectors, with the long-ranged forces of the Born charges. A mode's diffusivity sums its couplings to the others by the heat flux, and we gave that sum's delta function a Gaussian's standard deviation of 1 meV, which is four spacings of the lower half of the modes. The modes have Bose–Einstein statistics, and the structure is frozen at every temperature. Anharmonicity, the long free paths of sound waves, any electrons' heat and a film's interfaces are left out.", "known_error": "It usually reads low, and it failed its check on films. For about 55 bulk oxide glasses at room temperature, it gave a median 0.8 of the measured value, and 0.65 to 1.1 for eight in ten. About a quarter of those were measured as diffusivities, which we multiplied by our own heat capacities. For 19 oxide and nitride films the median was 0.8 too, but that range was 0.5 to 1.6, and it predicted the changes between one laboratory's films no better than assuming none. In–Zn and In–Ga–Zn oxides read 0.45 to 0.75, and no oxide of Hf or Zr could be checked. Other temperatures are nearly unchecked, and the cold values can be much lower still, as Si₃N₄'s was at 100 K.", "at_300_k_w_per_m_k": 0.784, "along_x_y_and_z_at_300_k_w_per_m_k": [0.757, 0.805, 0.79], "by_temperature_w_per_m_k": {"100 K": 0.393, "150 K": 0.549, "200 K": 0.658, "250 K": 0.733, "300 K": 0.784, "400 K": 0.846, "500 K": 0.879, "600 K": 0.899}}, "dielectric_response": {"method": "Perturbation theory in r²SCAN+rVV10 by our DFT code, on a shifted 2×2×2 mesh, with the ions' part from the harmonic modes at Γ. One soft mode can dominate that part in a cell.", "known_error": "These weren't themselves checked against measurements. In 356 oxide cells both constants were a median 2% above those of a method in VASP, whose static constant erred by about 25% against measured oxides. That one was 1.6 to 1.8 times too high for five of nine films with much La or Zr, and only 0.4 to 0.6 of the four highest measured constants, those of Nb₂O₅, SrTa₂O₆, LaLuO₃ and a bismuth borate.", "electronic_dielectric_constant": 4.07, "static_dielectric_constant": 21.2, "mean_born_charges_e": {"Al": 2.76, "La": 4.1, "O": -2.44, "Sc": 3.68, "Zr": 4.82}}, "run_times": ["r²SCAN+rVV10 relaxation, perturbation theory with a field and Allen–Feldman sums in our DFT code (101 atoms): 629 s on 16 vCPUs (AMD EPYC)."]}